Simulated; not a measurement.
{"formula": "UO2Cl2", "space_group": "Pnma", "property": "point defect", "of": {"defect": "N on O's site", "site": ["O", "4c", 0.3334, 0.25, 0.2908]}, "method": {"name": "HSE06 supercell at one k-point, with the atoms held where r²SCAN left them after a search in PBEsol, and corrected for its size", "program": "VASP 6.6.1, with our DFT code for the band gap and the permittivities, and pydefect 0.10.1 for the correction"}, "notes": ["Only the nearest neighbours are listed, so longer bonds may be left out.", "The remaining notes are on the crystal's structure and ground state.", "Where empty 5f levels set the gap, that in r²SCAN can be far narrower than a hybrid functional's, and we haven't tested it against measurement.", "With spin–orbit coupling a gap in r²SCAN is usually too narrow, so it needn't be nearer the real one than the gap without."], "caution": "Some of these results are doubtful; see the notes after them.", "structure": {"cell": {"a": 5.792, "b": 8.471, "c": 8.79}, "sites": [["U", "4c", 0.0665, 0.25, 0.0699], ["O", "4c", 0.2999, 0.25, 0.9449], ["O", "4c", 0.3334, 0.25, 0.2908], ["Cl", "8d", 0.1824, 0.558, 0.1256]], "relaxed_in": "r²SCAN", "starting_structure": "a measured one from the Crystallography Open Database"}, "values": {"host_band_gap_eV": 3.43, "stable_charges": null, "transition_levels": [{"charges": "+3/+2", "above_valence_band_eV": 0.05, "below_conduction_band_eV": 3.38}, {"charges": "+2/0", "above_valence_band_eV": null, "below_conduction_band_eV": null}, {"charges": "0/-1", "above_valence_band_eV": 0.85, "below_conduction_band_eV": 2.58}]}, "ground_state": {"method": "r²SCAN", "program": "our DFT code", "energy_above_hull_meV_per_atom": 0, "magnetic_order": "none"}, "notes_on_the_results": {"notes": ["Charges from +3 to −1 were calculated, in a supercell of 60 atoms whose images lie 10.3 Å apart. There, at one mean-value k-point, away from Γ, VASP relaxed 19 defect structures with PBEsol, and then, with r²SCAN, the best at each charge that the defect held. A relaxation stops, often at its first step in the second functional, once it is predicted to gain under 4 meV more in the first or 8 meV in the second, and that gain is counted. One that runs out of steps may have up to 50 meV left. The size correction (after Kumagai and Oba) uses a static permittivity of 5.3 to 14.3 by axis. Of two sites it is on the one that is lowest at a charge of −1, by 0.80 eV in PBEsol. Its other charges were started only there, and on another site its levels may differ.", "VASP then ran HSE06 on five of the defect's structures and on the perfect cell, with the atoms held. Those are the states that were stable in r²SCAN or might become so, and the hybrid hasn't tested any other charge. The valence-band top is the perfect cell's highest level, moved by r²SCAN's step from its k-point to the true top, and the gap of 3.4 eV is HSE06's by our DFT code. These values leave out spin–orbit coupling, which narrows the ground state's gap by 0.34 eV.", "At a charge of +1 it was run only without spin, between two states that have spin. So a lower state there may have been missed, and the level that skips it isn't settled.", "As the Fermi level rises through the gap, the defect's charge seems to go from +3 to +2, then 0, then −1. (+3/+2) lies 0.05 eV above the valence-band top and 3.38 eV below the conduction-band bottom. (+2/0) isn't settled, and came out 0.72 eV above the valence-band top and 2.71 eV below the conduction-band bottom. It takes more than one electron at once (negative U), and there the charge +1 lies 0.11 eV higher. (0/−1) lies 0.85 eV above the valence-band top and 2.58 eV below the conduction-band bottom.", "Counting from the valence-band top, the study from r²SCAN's energies, in the same gap, has (+3/+2) at 0.22 eV; (+2/0) at 0.97 eV; (0/−1) at 1.06 eV.", "At a charge of −1, it has 1 U at 1.84 Å, where O had 1 U at 1.82 Å. At a charge of 0, with one unpaired electron and 76% of the atoms' spin on one N and one U, it has 1 U at 1.83 Å, where O had 1 U at 1.82 Å. At a charge of +2, with one unpaired electron and 67% of the atoms' spin on one N and one O, it has 1 O at 1.31 Å, where O had 1 U at 1.82 Å (of which 1 U is now 2.29 Å away), and lies 0.7 Å off the site, and one O atom has moved 1.3 Å towards the defect's site. At a charge of +3, it has 1 O at 1.23 Å, where O had 1 U at 1.82 Å (of which 1 U is now 2.58 Å away), and lies 0.9 Å off the site, and one O atom has moved 1.2 Å towards the defect's site.", "At a charge of +3, HSE06 leaves a force of 3.0 eV/Å, net of any in the perfect cell, on an atom, so that state might gain up to some tenths of an eV by relaxing.", "Much of the conduction-band bottom lies on U, whose 5f levels r²SCAN misplaces, so the defect's levels are less sure than usual. That near the valence-band top, and at so high a charge, (+3/+2) may not lie in the gap at all, given the error of the correction for the cell's size.", "In the study in r²SCAN, the last hole at a charge of +3 is bound hardly more deeply, if at all, than one that traps itself in the perfect crystal, which gains 0.79 eV with its self-interaction avoided. So it may belong or pass to the host, and that charge may not be stable. HSE06 often makes so wide a gap too narrow, by a few tenths of an eV or, in the widest, by over 2 eV, so levels may lie further from one edge or both than is given, and one just inside the true gap may be missed."], "on_the_method": {"known_error": "Only two deep acceptors' levels were checked, which were 0.06 and 0.13 eV deeper than measured."}}, "run_times": {"this_property": ["Our DFT code, r²SCAN single point (20 atoms, 24 k-points): 41 s on 4 vCPUs (AMD EPYC).", "Our DFT code, HSE06 single point with band energies (20 atoms, 36 k-points, bands at 3 k-points): 5.5 min on 16 vCPUs (Intel Xeon).", "Our DFT code, r²SCAN single point with band energies (20 atoms, 54 k-points, bands at 4 k-points): 10 s on 4 vCPUs (AMD EPYC).", "Our DFT code, r²SCAN DFPT Γ-point phonons, permittivity and Born charges with their ground state (20 atoms, 54 k-points, 96-point k-mesh for the field's response in a reduced basis): 18 min on 16 vCPUs (Intel Xeon).", "pydefect, finite-size charge corrections, 24 runs: 2 to 3 s each on 4 vCPUs (AMD EPYC), summing to 59 s.", "Its runs, timed or not, include those on the perfect crystal, and the semilocal search for the defect's structures."]}}